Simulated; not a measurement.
{"formula": "CuMg2InSe4", "space_group": "Cm", "property": "Seebeck coefficient against doping and temperature", "of": {"carriers": "holes"}, "method": {"name": "Boltzmann equation at a constant relaxation time, on r²SCAN's bands with spin–orbit coupling and without rVV10", "program": "The DFT code and BoltzTraP2 26.3.1", "known_error": "In our tests on 18 doped crystals with gaps under 1 eV in r²SCAN, it missed 76 measured coefficients by 24 μV/K in the median, and nine in ten by under 100."}, "notes": ["BoltzTraP2 interpolated the bands from 465 k-points that symmetry leaves distinct, and misses further points near the edges by about 1 meV.", "The undoped values hang on the gap, and the coefficient above all on the assumption that electrons and holes have the same relaxation time. At 300 K they hold only for a perfect crystal, since a real one's defects can outnumber so few carriers.", "Each mass is that of one parabolic band with as many holes and the same conductivity or Seebeck coefficient. Those are of the holes alone, and count the undoped crystal's own among them.", "While one sign of carrier conducts, the coefficient depends on how the relaxation time changes with energy, and not on its length. The second set of values has scattering in proportion to the density of states, which in doped crystals missed measurements by more, nearly always falling short, and sometimes had the wrong sign.", "The highest power factor is sought among the dopings of 10¹⁷ to 10²¹ per cm³ that give the coefficient the carriers' own sign, and leave the Fermi level within 0.5 eV of the gap.", "Doping only moves the Fermi level in the static crystal's bands, which is crude at 10²¹ per cm³. Phonon drag and polarons are left out, and whether the crystal can be so doped or so heated isn't calculated.", "The remaining notes are on the crystal's structure and ground state.", "r²SCAN+rVV10 puts Cu's and Ag's filled d levels too high, so such a compound's gap is typically 0.6 to 1.1 eV too narrow, and can close."], "caution": "Some of these results are doubtful; see the notes after them.", "values": {"net_doping_per_cm3": [1e+18, 1e+19, 1e+20, 1e+21], "seebeck_coefficient_microvolt_per_K": {"300 K": [551, 390, 197, 58], "600 K": [-127, 224, 272, 104], "900 K": [-116, -57, 261, 138]}, "seebeck_coefficient_with_scattering_by_density_of_states_microvolt_per_K": {"300 K": [-300, 322, 162, 33], "600 K": [-202, -277, 50, 67], "900 K": [-133, -157, -210, 66]}, "seebeck_coefficient_by_axis_microvolt_per_K": {"best conducting": {"300 K": [570, 389, 196, 55], "600 K": [-8, 331, 270, 96], "900 K": [-36, 58, 284, 127]}, "second": {"300 K": [465, 388, 193, 47], "600 K": [-234, -50, 257, 121], "900 K": [-188, -184, 142, 169]}, "third": {"300 K": [97, 500, 334, 143], "600 K": [-244, -125, 392, 185], "900 K": [-172, -165, 218, 208]}}, "conductivity_over_relaxation_time_1e18_per_ohm_m_s": {"300 K": [0.032, 0.31, 2.9, 20], "600 K": [0.4, 0.36, 2.4, 19], "900 K": [1.6, 1.3, 2.2, 17]}, "conductivity_over_relaxation_time_by_axis_1e18_per_ohm_m_s": {"best conducting": {"300 K": [0.084, 0.82, 7.7, 52], "600 K": [0.58, 0.79, 6.1, 47], "900 K": [2.2, 2.0, 5.3, 41]}, "second": {"300 K": [0.011, 0.1, 0.97, 5.6], "600 K": [0.43, 0.21, 0.74, 5.6], "900 K": [1.8, 1.3, 0.87, 5.6]}, "third": {"300 K": [0.0013, 0.0071, 0.076, 2.5], "600 K": [0.2, 0.081, 0.21, 3.3], "900 K": [0.8, 0.6, 0.41, 3.7]}}, "undoped_seebeck_coefficient_microvolt_per_K": {"300 K": -292, "600 K": -155, "900 K": -120}, "undoped_seebeck_coefficient_with_scattering_by_density_of_states_microvolt_per_K": {"300 K": -390, "600 K": -187, "900 K": -130}, "undoped_seebeck_coefficient_by_axis_microvolt_per_K": {"best conducting": {"300 K": -146, "600 K": -61, "900 K": -45}, "second": {"300 K": -408, "600 K": -233, "900 K": -187}, "third": {"300 K": -446, "600 K": -237, "900 K": -172}}, "undoped_conductivity_over_relaxation_time_1e18_per_ohm_m_s": {"300 K": 0.016, "600 K": 0.46, "900 K": 1.6}, "undoped_conductivity_over_relaxation_time_by_axis_1e18_per_ohm_m_s": {"best conducting": {"300 K": 0.022, "600 K": 0.63, "900 K": 2.2}, "second": {"300 K": 0.017, "600 K": 0.51, "900 K": 1.8}, "third": {"300 K": 0.0084, "600 K": 0.24, "900 K": 0.83}}, "undoped_carriers_of_each_sign_per_cm3": {"300 K": 6.4e+16, "600 K": 2.3e+18, "900 K": 1e+19}, "fermi_level_below_the_valence_band_top_eV": {"300 K": [-0.12, -0.06, 0.01, 0.14], "600 K": [-0.24, -0.17, -0.05, 0.12], "900 K": [-0.31, -0.27, -0.13, 0.09]}, "conductivity_mass_in_electron_masses": {"300 K": [0.9, 0.91, 0.96, 1.4], "600 K": [1.2, 1.2, 1.2, 1.5], "900 K": [1.4, 1.4, 1.4, 1.7]}, "seebeck_mass_in_electron_masses": {"300 K": [2.1, 2.1, 2.0, 2.0], "600 K": [2.0, 2.0, 2.0, 1.9], "900 K": [1.9, 1.9, 1.9, 1.8]}, "highest_power_factor_over_relaxation_time_1e10_W_per_m_K2_s": {"300 K": 12, "600 K": 24, "900 K": 33}, "doping_at_that_power_factor_per_cm3": {"300 K": 1e+20, "600 K": 4e+20, "900 K": 7e+20}, "seebeck_coefficient_at_that_power_factor_microvolt_per_K": {"300 K": 167, "600 K": 166, "900 K": 166}, "gap_of_these_bands_eV": 0.26}, "structure": {"cell": {"a": 15.263, "b": 4.158, "c": 7.186, "beta": 118.16}, "sites": [["Cu", "2a", 0, 0, 0], ["Mg", "2a", 0.247, 0, 0.587], ["Mg", "2a", 0.743, 0, 0.0988], ["In", "2a", 0.4896, 0, 0.5177], ["Se", "2a", 0.1809, 0, 0.194], ["Se", "2a", 0.4372, 0, 0.809], ["Se", "2a", 0.6842, 0, 0.6994], ["Se", "2a", 0.9367, 0, 0.2609]], "relaxed_in": "r²SCAN+rVV10", "starting_structure": "a calculated one, made by putting other elements into a structure from the Materials Project or the Crystallography Open Database and relaxing it with the learned potential PET-OMat"}, "ground_state": {"method": "r²SCAN+rVV10", "program": "dft", "energy_above_hull_meV_per_atom": 45, "magnetic_order": "none"}, "notes_on_the_results": {"notes": ["The undoped crystal's own electrons and holes change the coefficient by 10 μV/K or more up to 10¹⁸ per cm³ at 300 K, up to 10¹⁹ at 600 K and up to 10²⁰ at 900 K, and the second set's often at heavier doping and lower temperature too. Those values, of which some even have their sign reversed, hang on the gap, and on giving electrons and holes the same relaxation time. r²SCAN usually makes a gap too narrow. HSE06 gives these bands a gap of 1.02 eV.", "The bands have a gap of 0.26 eV, against a gap of 0.27 eV without spin–orbit coupling.", "Within 0.3 eV of their top, the valence bands have maxima at Γ (one valley) and at a point near k = (0.13, 0, −0.05) (2 valleys, in one spin–orbit branch, 0.10 eV lower). Here k is in the reciprocal axes of the conventional cell. Valleys with a barrier of under 15 meV between them count as one. Where the coupling parts the spins, a valley that is named for a point may lie beside it.", "The values without an axis are for grains of all orientations side by side. In so low a symmetry the axes are the conductivity's principal ones, which are found anew at each doping and temperature. It can conduct under 5% as well along the third as it does at best, so the coefficient there is of little use, and a few carriers of the other sign can set it."]}, "run_times": {"this_property": ["r²SCAN single point, 2 runs (8 atoms): 10 s (48 k-points) and 22 s (192 k-points) on 4 vCPUs (Intel Xeon).", "r²SCAN single point with band energies, 2 runs (8 atoms, 135 k-points): 15 s (bands at 5 k-points) and 36 s (bands at 204 k-points) on 4 vCPUs.", "r²SCAN+SOC single point with band energies, 4 runs (8 atoms, 96 k-points): from 27 s (bands at 35 k-points) to 90 s (bands at 257 k-points) on 16 vCPUs (AMD EPYC), summing to 3.2 min.", "BoltzTraP2, band interpolation and Boltzmann transport (8 atoms, 8 bands, 465 irreducible k-points): 17 s on 4 vCPUs (AMD EPYC).", "BoltzTraP2, band interpolation and search for valleys (8 atoms, 8 bands, 465 irreducible k-points): 17 s on 4 vCPUs (AMD EPYC).", "Together these used 59 vCPU-minutes."]}}